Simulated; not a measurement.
{"formula": "NbRuRhGe", "space_group": "I-4m2", "property": "Mössbauer parameters", "of": {"nucleus": "99Ru"}, "method": {"name": "r²SCAN", "program": "dft", "known_error": "In our tests its isomer shifts missed 11 measured ones by 0.06 mm/s on average, of a range of 1.9."}, "notes": ["The parameters are for atoms at rest. Velocities are for the γ ray of 89.4 keV. The coupling is eQVzz, for the excited level's tabulated quadrupole moment Q of +231 mb (Stone, IAEA, INDC(NDS)-0833, 2021).", "The isomer shift is against Ru metal, from the density at the nucleus by a straight line that is fitted to the measured shifts of 11 sites. Four of those are complex ions, which we calculated in salts of our own choice. We haven't compared this nucleus's calculated couplings with measured ones."], "values": {"sites": {"Ru": {"isomer_shift_mm_per_s": -0.4, "quadrupole_coupling_mm_per_s": -0.08, "Vzz_1e21_V_per_m2": -1.01, "asymmetry": 0, "Vzz_axis": "along c"}}}, "structure": {"cell": {"a": 4.012, "c": 7.319}, "sites": [["Nb", "2a", 0, 0, 0], ["Ru", "2c", 0, 0.5, 0.25], ["Rh", "2d", 0, 0.5, 0.75], ["Ge", "2b", 0, 0, 0.5]], "relaxed_in": "r²SCAN", "starting_structure": "a calculated one from the Alexandria database"}, "ground_state": {"method": "r²SCAN", "program": "dft", "energy_above_hull_meV_per_atom": 53, "magnetic_order": "none"}, "notes_on_the_results": {"notes": ["By Löwdin's projections, Ru's d orbitals hold 7.43 electrons, and dxy + dx²−y² − (dxz + dyz)/2 − dz² is −0.07, with z along the axis of Vzz. These counts move charge from anions to cations, so they compare only between sites with like neighbours, and to about 0.03 electron. A positive imbalance makes Vzz more positive, but uneven p orbitals, which aren't counted, often outweigh it."]}, "run_times": {"this_property": ["r²SCAN single point with electric field gradients (4 atoms, 18,000 k-points): 28 s on 16 vCPUs (AMD EPYC).", "r²SCAN single point with electric field gradients (4 atoms, 6,400 k-points): 39 s on 4 vCPUs (AMD EPYC).", "r²SCAN single point (4 atoms, 3,456 k-points): 33 s on 4 vCPUs (AMD EPYC).", "Together these used 12 vCPU-minutes."]}}